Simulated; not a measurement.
{"material": "amorphous SiO₂/largely crystalline HfO₂ with an oxide layer of 75% Nb and 25% Be", "family": "dipole layers between amorphous silica and largely crystalline hafnia", "design": {"dopant": "Nb", "codopant": "Be", "share": 25}, "added_cations_1e14_per_cm2": {"Be": 1.81, "Nb": 5.44}, "method": "Learned potentials made this structure. NEP89 quenched the two films, and PET-MAD relaxed them, and then, with every mass set to 25 u, melted the middle of the stack at 5000 K, held it at 3200 K for 4.5 ps, cooled it to 1400 K in 9 ps and then to 100 K, and relaxed it. r²SCAN at 500 eV (PAW, Γ point, dipole correction) then relaxed it for up to 12 steps, towards 0.12 eV/Å. Atoms tagged 0 stayed where the potentials put them, and those tagged 2 moved as one body. The undoped stacks' and crystalline oxides' values were calculated beforehand in the DFT code, with the same PAW files. A threshold shift is the vacuum step of a blank, which is the same stack with a layer of HfO₂, less this stack's.", "check_against_measurements": "This method missed its check: for six elements, differences between mean shifts were 0.32 V off, where 0.25 was allowed and predicting no change gives 0.44. That supports a large change's direction, and not its size. The other quantities are unchecked. No measured shift was compared for Be. No measured shift was compared for Nb.", "limits": "There is no silicon channel, gate metal or fixed charge, and the layer was put at the interface by hand. The potentials have no explicit long-range electrostatics. PET-MAD's energies favour large dipoles more than r²SCAN's do, so it probably exaggerates differences between layers. The slab's free faces can set its gap. The melt's height is fixed by an assumed volume for each oxide, which the added thickness mostly repeats.", "note": "This is one small glass. Its step scatters from glass to glass by 0.6 to 1.2 V, depending on the layer, so only the mean of many is a prediction. A state's shares are as the DFT code divides it among the atoms, and another division would give other shares.", "zero_of_the_shifts": "The blank only adds HfO₂ to HfO₂, which should shift nothing, yet its vacuum step lies 0.26 ± 0.05 V from that of the stack with no layer, for an unknown cause. So the zero of these shifts is unsure by about that much, and those from the blank were mostly more negative than the measured ones. This layer's mean shift is negative from the blank and positive from the stack with no layer, so the calculation doesn't show which way it moves a threshold.", "threshold_shift_of_all_cells_V": {"mean": -0.161, "standard_error": 0.064, "cells": 128, "mean_from_the_stack_with_no_layer": 0.104}, "r2SCAN": {"vacuum_step_hafnia_less_silica_eV": -1.125, "slab_gap_eV": 2.873, "highest_filled_state_shares": {"O": 0.94, "Si": 0.0, "Hf": 0.06, "Nb": 0.0, "Be": 0.0}, "lowest_empty_state_shares": {"O": 0.31, "Si": 0.0, "Hf": 0.04, "Nb": 0.64, "Be": 0.0}, "threshold_shift_V": 0.099, "largest_force_left_eV_per_angstrom": 0.379, "dopants": {"Be": {"effective_coordination_number": 3.23, "oxygen_bond_angstrom": 1.566, "share_of_its_oxygens_on_Si": 0.86, "share_of_its_oxygens_on_Hf": 0.14}, "Nb": {"effective_coordination_number": 4.47, "oxygen_bond_angstrom": 1.899, "share_of_its_oxygens_on_Si": 0.37, "share_of_its_oxygens_on_Hf": 0.52}}, "Si_O_Si_bridges": 40, "oxygens_on_one_Si": 16, "O_O_bonds": 0}, "structure_from_the_learned_potentials": {"cell_angstrom": [10.5, 10.5, 29.0], "elements": "O Si O Si O O O O O O Si O Si O O O O Si O Si O O O Si O O Si O O O O Si Si Si O O Si O Si O O O O O O O Si Si Si O Si O Si Si O Si O O O O Si O Si Si O O O O O O Si O O Hf O O O O O O O Hf O O Hf O O Hf Hf Hf Hf O O O O O Hf O O O O O Hf O Hf Hf Hf O Hf O Hf Hf O O O Hf O Hf Hf O O O O Hf O O O O O O Hf O O Hf O O Hf O O Hf Hf O O O O O O O O O Nb Nb Be O O O Nb O O O Nb O Nb Nb O O Be O O", "tags": "1000110001011011010110111001100111110001110011100010011110000100000001001121121222111222111222112121122121211221121121122122122221122211211222111111111111111111111111111", "positions_angstrom": [[1.266, 3.284, 10.01], [8.499, 0.38, 6.281], [6.005, 5.307, 7.873], [9.253, 5.872, 6.816], [6.528, 8.072, 11.837], [7.134, 3.782, 9.587], [2.183, 1.842, 8.062], [8.112, 10.235, 7.724], [0.698, 2.908, 6.141], [6.281, 8.929, 9.202], [9.8, 2.844, 6.988], [9.112, 5.548, 10.29], [1.014, 1.915, 9.174], [5.594, 0.103, 7.254], [3.032, 3.792, 11.877], [6.425, 2.043, 12.001], [1.512, 9.627, 7.73], [6.926, 7.892, 10.251], [10.091, 1.973, 8.325], [9.446, 7.007, 9.648], [4.504, 4.19, 9.69], [7.318, 10.379, 5.269], [6.454, 0.949, 9.632], [3.585, 3.246, 13.403], [8.506, 8.167, 10.253], [7.854, 5.862, 5.983], [1.434, 7.113, 5.966], [1.92, 7.392, 12.196], [2.81, 8.18, 9.714], [1.994, 0.681, 5.701], [9.397, 4.352, 7.354], [1.831, 7.208, 10.595], [7.643, 2.995, 12.582], [1.564, 4.365, 11.171], [2.504, 3.622, 14.514], [4.138, 6.76, 16.04], [5.011, 2.874, 6.066], [5.503, 6.865, 5.766], [4.252, 7.87, 5.773], [6.646, 6.31, 10.136], [2.092, 5.65, 10.358], [1.346, 0.74, 10.257], [9.069, 6.907, 8.079], [4.816, 9.271, 5.058], [0.382, 7.559, 10.032], [4.98, 3.961, 13.687], [7.587, 5.024, 10.536], [2.5, 8.381, 8.122], [2.096, 2.129, 6.457], [8.59, 2.023, 6.258], [2.394, 8.328, 13.403], [5.71, 4.23, 5.485], [5.738, 3.947, 8.749], [1.14, 3.938, 15.276], [3.643, 1.651, 13.187], [5.55, 1.221, 10.942], [0.506, 4.482, 12.306], [1.685, 7.072, 7.586], [0.053, 6.23, 5.848], [9.991, 10.393, 5.975], [1.025, 9.971, 6.2], [4.043, 1.767, 10.62], [6.66, 10.376, 8.436], [6.28, 5.552, 6.272], [3.852, 8.416, 7.24], [5.303, 1.534, 5.184], [3.381, 3.003, 6.032], [5.571, 2.79, 7.61], [1.128, 8.597, 5.372], [9.089, 2.516, 12.196], [5.718, 0.02, 5.631], [2.946, 6.941, 5.281], [1.192, 5.33, 20.255], [4.802, 9.697, 18.568], [6.377, 9.22, 22.123], [2.675, 5.487, 18.085], [2.72, 10.396, 18.333], [6.374, 3.974, 22.124], [10.04, 8.0, 18.259], [8.127, 3.648, 23.935], [8.126, 8.899, 23.936], [4.624, 5.088, 22.418], [8.394, 0.804, 15.766], [0.93, 2.499, 19.784], [9.627, 1.418, 19.802], [9.875, 9.222, 22.119], [1.133, 1.205, 23.882], [8.125, 10.337, 22.409], [1.148, 4.02, 18.552], [2.743, 1.337, 19.833], [8.286, 9.235, 18.48], [9.878, 1.247, 21.928], [4.627, 1.205, 23.882], [2.873, 3.975, 22.125], [9.211, 2.419, 17.978], [1.131, 7.914, 20.137], [4.627, 10.336, 22.41], [5.726, 1.687, 15.674], [1.124, 3.646, 23.942], [6.614, 0.214, 17.995], [4.496, 0.338, 20.183], [6.376, 6.498, 21.933], [2.875, 7.752, 23.514], [9.874, 5.057, 18.444], [2.875, 2.499, 23.51], [4.655, 4.275, 18.391], [9.876, 2.501, 23.51], [8.2, 7.796, 19.946], [9.054, 2.617, 15.963], [1.121, 8.899, 23.936], [1.126, 5.086, 22.417], [9.852, 6.59, 19.791], [5.043, 10.312, 11.627], [2.878, 1.252, 21.922], [8.36, 10.394, 20.182], [2.81, 6.724, 19.818], [4.621, 3.646, 23.938], [6.343, 6.821, 19.886], [6.164, 7.438, 16.585], [9.879, 3.971, 22.123], [8.118, 1.209, 23.88], [6.349, 8.338, 18.547], [1.132, 6.458, 23.886], [1.124, 10.338, 22.409], [7.358, 4.529, 12.049], [2.88, 6.502, 21.93], [2.874, 9.226, 22.128], [9.875, 6.497, 21.932], [8.127, 6.457, 23.888], [6.191, 5.886, 18.065], [7.945, 3.878, 18.781], [6.374, 1.248, 21.924], [4.627, 8.895, 23.936], [6.376, 7.749, 23.514], [2.07, 9.823, 12.887], [4.33, 8.028, 19.739], [9.876, 7.754, 23.512], [4.561, 5.438, 20.187], [4.79, 4.134, 16.413], [6.374, 2.5, 23.508], [8.127, 5.087, 22.415], [4.626, 6.455, 23.892], [2.259, 7.97, 17.85], [1.095, 0.026, 20.284], [10.304, 3.421, 14.494], [5.072, 9.249, 16.507], [8.415, 2.81, 20.328], [6.552, 6.017, 15.14], [6.105, 3.179, 18.889], [0.862, 3.161, 16.68], [1.02, 9.305, 18.745], [2.261, 0.936, 11.967], [10.351, 3.141, 12.833], [3.155, 2.982, 18.773], [7.562, 3.088, 14.221], [7.654, 3.889, 16.584], [5.512, 9.104, 12.933], [1.02, 1.914, 12.687], [1.832, 8.006, 14.868], [1.214, 5.502, 15.698], [2.402, 6.86, 16.33], [7.742, 8.615, 16.511], [6.596, 0.212, 16.058], [6.176, 4.208, 15.215], [7.969, 5.411, 20.214], [6.542, 9.762, 14.228], [3.859, 3.281, 10.601], [10.107, 10.438, 18.183], [4.018, 8.174, 13.531]]}, "structure_after_r2SCAN": {"cell_angstrom": [10.5, 10.5, 29.0], "elements": "O Si O Si O O O O O O Si O Si O O O O Si O Si O O O Si O O Si O O O O Si Si Si O O Si O Si O O O O O O O Si Si Si O Si O Si Si O Si O O O O Si O Si Si O O O O O O Si O O Hf O O O O O O O Hf O O Hf O O Hf Hf Hf Hf O O O O O Hf O O O O O Hf O Hf Hf Hf O Hf O Hf Hf O O O Hf O Hf Hf O O O O Hf O O O O O O Hf O O Hf O O Hf O O Hf Hf O O O O O O O O O Nb Nb Be O O O Nb O O O Nb O Nb Nb O O Be O O", "tags": "1000110001011011010110111001100111110001110011100010011110000100000001001121121222111222111222112121122121211221121121122122122221122211211222111111111111111111111111111", "positions_angstrom": [[1.21, 3.24, 10.02], [8.499, 0.38, 6.281], [6.005, 5.307, 7.873], [9.253, 5.872, 6.816], [6.597, 8.261, 11.915], [7.112, 3.854, 9.628], [2.183, 1.842, 8.062], [8.112, 10.235, 7.724], [0.698, 2.908, 6.141], [6.255, 8.962, 9.222], [9.8, 2.844, 6.988], [9.029, 5.628, 10.343], [1.005, 1.882, 9.168], [5.594, 0.103, 7.254], [2.854, 3.83, 11.906], [6.195, 2.201, 12.02], [1.512, 9.627, 7.73], [6.903, 7.977, 10.323], [10.091, 1.973, 8.325], [9.409, 7.054, 9.656], [4.492, 4.149, 9.699], [7.318, 10.379, 5.269], [6.361, 0.957, 9.649], [3.292, 3.327, 13.478], [8.48, 8.235, 10.221], [7.854, 5.862, 5.983], [1.434, 7.113, 5.966], [1.996, 7.338, 12.153], [2.806, 8.136, 9.701], [1.994, 0.681, 5.701], [9.397, 4.352, 7.354], [1.793, 7.186, 10.566], [7.383, 3.123, 12.715], [1.383, 4.344, 11.181], [2.162, 3.687, 14.557], [3.572, 7.016, 16.56], [5.011, 2.874, 6.066], [5.503, 6.865, 5.766], [4.252, 7.87, 5.773], [6.563, 6.405, 10.224], [1.903, 5.609, 10.324], [1.295, 0.713, 10.252], [9.069, 6.907, 8.079], [4.816, 9.271, 5.058], [0.345, 7.618, 10.052], [4.654, 4.091, 13.809], [7.501, 5.106, 10.595], [2.5, 8.381, 8.122], [2.096, 2.129, 6.457], [8.59, 2.023, 6.258], [2.362, 8.321, 13.36], [5.71, 4.23, 5.485], [5.738, 3.947, 8.749], [0.806, 4.027, 15.345], [3.413, 1.736, 13.272], [5.433, 1.279, 10.951], [0.289, 4.415, 12.285], [1.685, 7.072, 7.586], [0.053, 6.23, 5.848], [9.991, 10.393, 5.975], [1.025, 9.971, 6.2], [3.903, 1.795, 10.661], [6.66, 10.376, 8.436], [6.28, 5.552, 6.272], [3.852, 8.416, 7.24], [5.303, 1.534, 5.184], [3.381, 3.003, 6.032], [5.571, 2.79, 7.61], [1.128, 8.597, 5.372], [8.797, 2.519, 12.388], [5.718, 0.02, 5.631], [2.946, 6.941, 5.281], [0.463, 5.479, 20.487], [4.041, 9.937, 18.643], [5.705, 9.406, 22.353], [1.851, 5.782, 18.258], [2.025, 10.715, 18.457], [5.703, 4.16, 22.354], [9.248, 8.28, 18.557], [7.456, 3.834, 24.165], [7.455, 9.085, 24.166], [3.953, 5.274, 22.648], [7.948, 1.043, 16.073], [0.316, 2.704, 20.074], [9.027, 1.627, 20.042], [9.204, 9.408, 22.349], [0.462, 1.391, 24.112], [7.454, 10.523, 22.639], [0.37, 4.16, 18.722], [2.093, 1.54, 20.047], [7.534, 9.462, 18.824], [9.207, 1.433, 22.158], [3.956, 1.391, 24.112], [2.201, 4.161, 22.355], [8.94, 2.85, 18.182], [0.504, 8.062, 20.169], [3.955, 10.522, 22.64], [5.312, 1.913, 15.803], [0.452, 3.832, 24.173], [6.025, 0.443, 18.192], [3.814, 0.458, 20.372], [5.704, 6.684, 22.163], [2.204, 7.938, 23.744], [9.208, 5.384, 18.607], [2.203, 2.685, 23.74], [4.018, 4.488, 18.516], [9.204, 2.687, 23.74], [7.52, 7.998, 20.275], [8.67, 2.814, 16.102], [0.45, 9.085, 24.167], [0.454, 5.272, 22.647], [9.224, 6.837, 20.012], [4.979, 10.387, 11.713], [2.206, 1.438, 22.152], [7.702, 10.635, 20.465], [2.128, 6.798, 20.07], [3.95, 3.832, 24.168], [5.811, 6.914, 20.118], [5.574, 7.615, 16.844], [9.207, 4.157, 22.354], [7.447, 1.395, 24.11], [5.57, 8.532, 18.897], [0.46, 6.644, 24.116], [0.453, 10.524, 22.639], [7.221, 4.644, 12.109], [2.209, 6.688, 22.16], [2.202, 9.412, 22.358], [9.204, 6.683, 22.163], [7.456, 6.643, 24.118], [5.744, 6.04, 18.273], [7.356, 4.119, 18.906], [5.702, 1.434, 22.154], [3.955, 9.081, 24.166], [5.705, 7.935, 23.744], [2.02, 9.805, 12.826], [3.17, 8.311, 19.437], [9.204, 7.94, 23.742], [3.948, 5.697, 20.35], [4.272, 4.291, 16.55], [5.702, 2.686, 23.738], [7.456, 5.273, 22.645], [3.954, 6.641, 24.122], [1.092, 8.476, 17.378], [0.476, 0.19, 20.493], [10.007, 3.415, 14.568], [4.556, 9.514, 16.623], [7.742, 2.989, 20.423], [6.015, 6.187, 15.406], [5.477, 3.434, 19.01], [0.506, 3.361, 16.802], [0.318, 9.525, 18.851], [2.115, 0.977, 12.005], [10.113, 3.111, 12.909], [2.526, 3.246, 19.034], [7.211, 3.302, 14.353], [7.178, 3.994, 16.745], [5.47, 9.197, 13.025], [0.785, 1.861, 12.706], [1.653, 7.966, 14.731], [0.776, 5.617, 15.653], [1.79, 7.051, 16.418], [7.116, 8.826, 16.841], [6.115, 0.411, 16.264], [5.723, 4.353, 15.408], [7.348, 5.571, 20.442], [6.291, 9.96, 14.401], [3.744, 3.319, 10.627], [9.398, 10.703, 18.435], [3.981, 8.222, 13.595]]}, "run_times": ["melt and quench of 2 cells with the learned potential PET-MAD, 64 runs (169 atoms): 3,645 to 6,798 s each on 4 vCPUs (AMD EPYC).", "r²SCAN relaxation, 128 runs (169 atoms): 113 to 1,267 s each on 16 vCPUs (AMD EPYC, Intel Xeon).", "HSE06 single point, 4 runs (169 atoms): 490 to 841 s each on 16 vCPUs (AMD EPYC, Intel Xeon)."]}